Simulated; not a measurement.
{"formula": "Cs2AgBiCl6", "space_group": "Fm-3m", "property": "the band gap as a Kohn–Sham gap plus an explicit derivative discontinuity", "method": {"name": "the GLLB-SC potential, starting from the crystal as relaxed in r²SCAN+rVV10", "program": "GPAW 26.7.0", "run_in": "GLLB-SC", "in_general": "Kuisma and colleagues' potential (2010) models exact exchange, and jumps when an electron is added. It runs self-consistently on the ground state's structure, in any antiferromagnetic order, without spin–orbit coupling. Against measured gaps (Tran and Blaha's list, 2017), at measured cells, ours err by 0.35 eV without bias for 29 common s–p semiconductors. They average 0.8 eV too high for 19 wide-gap insulators, and 0.9 too low for four copper(I) compounds. GPAW gives the levels and the discontinuity, and our own scripts find the band edges. Any check in JDFTx uses pseudopotentials from an atomic solver of our own, since it can't read GPAW's files."}, "structure": {"cell": {"a": 10.719}, "sites": [["Cs", "8c", 0.25, 0.25, 0.25], ["Ag", "4a", 0, 0, 0], ["Bi", "4b", 0.5, 0.5, 0.5], ["Cl", "24e", 0.2486, 0, 0]], "relaxed_in": "r²SCAN+rVV10", "starting_structure": "a measured one from the Crystallography Open Database"}, "values": {"band_gap_in_GLLB-SC_in_eV": 3.21, "excess_of_the_least_direct_gap_over_the_band_gap_in_GLLB-SC_in_eV": 0.98}, "notes_on_the_results": {"notes": ["Band gap in GLLB-SC, by GPAW, on the structure that r²SCAN+rVV10 gave: 3.21 eV, indirect, from X to L. The least direct gap is 4.20 eV, at a point near k = (0.75, 0.5, 0.25). Here k is in the reciprocal axes of the conventional cell.", "The Kohn–Sham levels lie 2.32 eV apart, and the derivative discontinuity raises the empty ones by 0.89 eV.", "Band gap in r²SCAN+rVV10 itself, by our DFT code in the ground state: 2.13 eV, indirect, from X to L."]}, "run_times": {"this_calculation": ["GPAW, GLLB-SC ground state and band-edge search (10 atoms, 3×3×3 k-mesh): 5.5 min on 16 vCPUs (Intel Xeon)."]}}